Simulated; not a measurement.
{"formula": "Y2ScIn3Se6", "space_group": "C2/m", "property": "phonon spectrum", "method": {"name": "harmonic phonons by finite displacements in r²SCAN+rVV10", "program": "The DFT code for the forces and phonopy 4.13 for the interpolation, with our own scripts for the force constants and sums", "known_error": "In our tests of r²SCAN on insulators without moments, the highest optical frequency at Γ, without any longitudinal shift, was typically 1.3% from the measured one (91 crystals) and the entropy at 298 K 1.2% (62), with nine in ten within about 6 and 4%, but one soft polar mode was 30% too low."}, "notes": ["The force constants are from frozen waves at 6 distinct wavevectors, on a superlattice that is at least 13 Å across.", "The LO–TO splitting is from Born charges and ε∞ found by perturbation theory with r²SCAN.", "The optical frequencies at Γ are without the shift of the longitudinal modes.", "The sums over the modes are given whether or not the crystal survives to each temperature, and leave out anharmonicity and thermal expansion.", "An instability between the calculated wavevectors could be missed, as could a weak one to a uniform strain.", "The Debye temperature is that of a Debye spectrum with the same mean frequency, and can lie far from the usual one, which rests on the sound waves.", "The dispersion's lines are in the reciprocal axes of the conventional cell, and run from Γ up to the wave that doubles the primitive cell. A point with * is interpolated, which is least sure for the lowest branches, and can make a real mode imaginary. At ζ = 0 the longitudinal modes have their shift for that direction.", "Wavevectors q are in the reciprocal axes of the conventional cell. After ≡ comes the shortest equivalent one."], "caution": "The crystal's structure or ground state is in some doubt; see the notes after the results.", "values": {"has_imaginary_modes": false, "highest_frequency_cm-1": 256, "optical_frequencies_at_gamma_cm-1": [26, 26, 47, 47, 58, 58, 59, 59, 67, 77, 94, 113, 116, 118, 120, 120, 122, 129, 130, 131, 136, 156, 156, 158, 158, 159, 162, 165, 183, 183, 200, 207, 231], "highest_longitudinal_frequency_at_gamma_cm-1": 256, "frequencies_at_zone_boundary_cm-1": {"q = (0, 0, 1/2)": [26, 26, 37, 37, 40, 40, 58, 59, 59, 59, 71, 77, 93, 94, 111, 116, 119, 119, 120, 123, 128, 128, 131, 135, 155, 155, 158, 158, 162, 165, 171, 181, 184, 200, 207, 255], "q = (1, 0, 0) ≡ (0, 1, 0)": [29, 33, 36, 43, 43, 44, 53, 59, 60, 67, 72, 76, 82, 85, 87, 101, 102, 122, 122, 123, 131, 135, 135, 138, 151, 155, 156, 159, 160, 165, 169, 179, 202, 204, 216, 232], "q = (1/2, 1/2, 1/2)": [29, 37, 40, 43, 44, 45, 49, 50, 54, 72, 77, 77, 78, 85, 87, 96, 98, 122, 122, 124, 131, 132, 136, 142, 154, 155, 157, 161, 162, 166, 166, 180, 199, 211, 215, 224], "q = (1/2, 1/2, 0)": [35, 35, 38, 43, 43, 47, 56, 56, 66, 72, 73, 75, 81, 88, 89, 99, 101, 109, 116, 127, 128, 131, 133, 140, 152, 155, 157, 161, 164, 164, 169, 178, 202, 209, 226, 231], "q = (1, 0, 1/2) ≡ (0, 1, 1/2)": [35, 37, 41, 42, 43, 46, 46, 49, 66, 72, 75, 79, 81, 88, 90, 96, 96, 107, 119, 124, 128, 131, 133, 143, 155, 155, 159, 160, 161, 163, 171, 184, 196, 209, 224, 230]}, "dispersion_cm-1": {"(ζ, 0, 0)": {"ζ = 0": [0, 0, 0, 26, 26, 47, 53, 58, 59, 59, 60, 73, 77, 94, 113, 115, 120, 120, 121, 122, 129, 131, 131, 136, 156, 156, 158, 159, 159, 165, 183, 183, 192, 207, 218, 244], "ζ = 1/2*": [32, 36, 41, 42, 44, 45, 51, 55, 59, 68, 77, 84, 85, 86, 87, 94, 110, 112, 118, 118, 127, 132, 135, 140, 151, 157, 159, 161, 165, 165, 166, 170, 193, 216, 228, 233], "ζ = 1": [29, 33, 36, 43, 43, 44, 53, 59, 60, 67, 72, 76, 82, 85, 87, 101, 102, 122, 122, 123, 131, 135, 135, 138, 151, 155, 156, 159, 160, 165, 169, 179, 202, 204, 216, 232]}, "(0, ζ, 0)": {"ζ = 0": [0, 0, 0, 26, 26, 47, 56, 58, 58, 59, 60, 67, 77, 94, 113, 115, 118, 120, 122, 123, 129, 130, 131, 136, 156, 156, 158, 158, 161, 165, 183, 183, 192, 200, 231, 239], "ζ = 1/2*": [19, 26, 31, 34, 45, 49, 53, 53, 58, 59, 69, 70, 75, 90, 99, 101, 115, 116, 122, 125, 130, 133, 136, 138, 156, 157, 160, 160, 163, 165, 171, 179, 196, 205, 222, 236], "ζ = 1": [29, 33, 36, 43, 43, 44, 53, 59, 60, 67, 72, 76, 82, 85, 87, 101, 102, 122, 122, 123, 131, 135, 135, 138, 151, 155, 156, 159, 160, 165, 169, 179, 202, 204, 216, 232]}, "(0, 0, ζ)": {"ζ = 0": [0, 0, 0, 26, 26, 47, 47, 58, 59, 59, 59, 77, 94, 113, 115, 118, 120, 120, 122, 126, 129, 130, 131, 136, 156, 156, 158, 158, 159, 162, 165, 183, 183, 200, 207, 256], "ζ = 1/4*": [23, 23, 26, 26, 42, 45, 45, 58, 59, 59, 59, 77, 94, 112, 114, 114, 117, 120, 120, 121, 128, 129, 133, 134, 155, 157, 157, 158, 160, 163, 168, 182, 184, 201, 207, 256], "ζ = 1/2": [26, 26, 37, 37, 40, 40, 58, 59, 59, 59, 71, 77, 93, 94, 111, 116, 119, 119, 120, 123, 128, 128, 131, 135, 155, 155, 158, 158, 162, 165, 171, 181, 184, 200, 207, 255]}}, "density_of_states": {"bin_width_cm-1": 20, "percent_of_modes": [0, 9, 15, 8, 10, 8, 14, 10, 13, 3, 4, 4, 0]}, "mean_frequency_cm-1": 115, "mean_frequency_by_element_cm-1": {"Y": 142, "Sc": 188, "In": 51, "Se": 125}, "debye_temperature_of_the_mean_frequency_K": 220, "widest_gap_cm-1": 0, "zero_point_energy_meV_per_atom": 21.3, "vibrational_free_energy_meV_per_atom": {"50 K": 20, "100 K": 12, "200 K": -16, "298 K": -56, "600 K": -223, "1000 K": -505}, "vibrational_entropy_J_per_K_mol_atoms": {"50 K": 8.3, "100 K": 19.3, "200 K": 34.4, "298 K": 43.9, "600 K": 61.0, "1000 K": 73.7}, "isochoric_heat_capacity_J_per_K_mol_atoms": {"50 K": 12.0, "100 K": 19.5, "200 K": 23.3, "298 K": 24.2, "600 K": 24.7, "1000 K": 24.9}, "isochoric_specific_heat_at_298_K_J_per_g_K": 0.279, "mean_on_site_force_constant_N_per_m": {"Y": 120, "Sc": 101, "In": 21, "Se": 80}, "rms_displacement_along_one_axis_at_298_K_Å": {"Y": 0.102, "Sc": 0.102, "In": 0.187, "Se": 0.106}, "rms_displacement_along_one_axis_at_0_K_Å": {"Y": 0.041, "Sc": 0.049, "In": 0.057, "Se": 0.045}, "rms_displacement_by_axis_at_298_K_Å": {"Y": {"a": 0.092, "b": 0.093, "c": 0.115}, "Sc": {"a": 0.096, "b": 0.095, "c": 0.112}, "In": {"a": 0.163, "b": 0.163, "c": 0.223}, "Se": {"a": 0.101, "b": 0.102, "c": 0.112}}}, "structure": {"cell": {"a": 7, "b": 12.108, "c": 7.991, "beta": 106.92}, "sites": [["Y", "4g", 0, 0.3336, 0], ["Sc", "2a", 0, 0, 0], ["In", "2d", 0, 0.5, 0.5], ["In", "4h", 0, 0.1699, 0.5], ["Se", "4i", 0.251, 0, 0.7898], ["Se", "8j", 0.2286, 0.1601, 0.2053]], "relaxed_in": "r²SCAN+rVV10", "starting_structure": "a calculated one from the Alexandria database"}, "ground_state": {"method": "r²SCAN+rVV10", "program": "dft", "energy_above_hull_meV_per_atom": 39, "magnetic_order": "none"}, "notes_on_the_results": {"notes": ["The zone's boundary is listed only where a wave doubles the cell. The softest mode there has 100% of its kinetic energy on In, and moves the atoms mostly along c. In moves furthest.", "The spectrum has no gap wider than 6 cm⁻¹.", "The remaining notes are on the crystal's structure and ground state.", "At its size, the gap in r²SCAN+rVV10 is typically 20 to 40% too narrow, by our tests, and can be under half the real one."]}, "run_times": {"this_property": ["r²SCAN+rVV10 single point, 99 runs: from 11 s (12 atoms, 192 k-points) to 3.7 min (24 atoms, 96 k-points) on 16 vCPUs, summing to 2.6 h.", "r²SCAN DFPT permittivity and Born charges with their ground state (12 atoms, 84 k-points, 288-point k-mesh for the density and further k-points of its own for the field's response): 3.8 min on 16 vCPUs (Intel Xeon).", "phonopy, phonon spectrum and thermal properties from given force constants (12 atoms): 7 s on 4 vCPUs (Intel Xeon).", "phonopy, phonon density of states from given force constants (12 atoms): 3 s on 4 vCPUs (Intel Xeon).", "phonopy, phonon dispersion from given force constants (12 atoms): 1 s on 4 vCPUs (Intel Xeon).", "Together these used 42 vCPU-hours."]}}